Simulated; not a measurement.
{"formula": "ScMgCo4", "space_group": "F-43m", "property": "surface energy and work function", "of": {"face": "(1 0 0)", "termination": "half a plane of Mg, with 2 Co at 0.86 Å beneath it as cut"}, "method": {"name": "r²SCAN on a slab", "program": "dft", "known_error": "In our r²SCAN tests on four faces of Fe and Ni, work functions were 0.25 to 1.0 eV too low, and Fe's mean surface energy matched measurement; other magnets' are untested."}, "notes": ["The slab was started in the crystal's magnetic order, and no other was tried at the face.", "The surface stress is rough: in our test on one face of a metal, it went from 0.8 to 1.9 N/m with the mesh and the thickness.", "The moments are sizes, for each element's outermost atoms, however deep those lie. Each is within a sphere whose radius is about 0.4 of its atom's shortest bond, so a change in that bond at the face changes the value by that alone.", "The cut leaves half of one plane on each side, and a face that ends in a whole plane can have very different values.", "The cut breaks 25.5 Mg–Co (2.84 Å), 17.0 Co–Co (2.42 Å), 17.0 Sc–Co (2.84 Å) and 8.5 Sc–Mg (2.97 Å) bonds per nm², for the two new faces together.", "The slab is bare and stoichiometric. A learned potential (PET-OMat) chose its cut and starting positions, from which r²SCAN relaxed it. A reconstruction may have been missed, and no other thickness was tried.", "The remaining notes are on the crystal's structure and ground state.", "r²SCAN can give a metal moments that are too large, or that the real one lacks, and can choose the wrong order."], "values": {"surface_energy_J_per_m2": 2.09, "work_function_eV": 3.98, "tensile_surface_stress_averaged_over_directions_N_per_m": 1.9, "outer_atoms_move_out_from_slab_middle_A": {"Mg": 0.06}, "moment_within_spheres_of_topmost_atoms_μB": {"Co": 1.81, "Sc": 0.42}, "their_moment_within_spheres_in_the_crystal_μB": {"Co": 1.75, "Sc": 0.42}}, "structure": {"cell": {"a": 6.86}, "sites": [["Sc", "4a", 0, 0, 0], ["Mg", "4c", 0.25, 0.25, 0.25], ["Co", "16e", 0.6252, 0.6252, 0.6252]], "relaxed_in": "r²SCAN", "starting_structure": "a calculated one from the Open Quantum Materials Database", "slab": {"atoms": 36, "thickness_A": 10.3, "surface_cell": {"a": 6.86, "b": 6.86, "gamma": 90.0}}}, "ground_state": {"method": "r²SCAN", "program": "dft", "energy_above_hull_meV_per_atom": 0, "magnetic_order": "ferromagnetic"}, "notes_on_the_results": {"notes": ["Another cut of this face gives 2.13 J/m², as the mean of its two sides."]}, "run_times": {"this_property": ["The learned potential PET-OMat, first guess at the structure, which DFT may not use (6 atoms): 12 s on 4 vCPUs (AMD EPYC).", "The learned potential PET-OMat, screening and relaxations of candidate slabs, 3 runs (at most 96 atoms): from 42 s (1 face) to 1.8 min (7 faces) on 16 vCPUs, summing to 3.2 min.", "r²SCAN relaxation in a fixed cell, 6 runs (spin-polarised, cell with vacuum): from 28 s (18 atoms, 64 k-points, 4 steps) to 5.4 min (36 atoms, 40 k-points, 5 steps) on 16 vCPUs, summing to 15 min.", "r²SCAN single point, 8 runs (spin-polarised): from 31 s (18 atoms, 144 k-points, cell with vacuum) to 6.5 min (36 atoms, 84 k-points, cell with vacuum) on 16 vCPUs, summing to 29 min.", "r²SCAN single point, 3 runs (6 atoms, spin-polarised): from 4.0 min (2,448 k-points) to 7.6 min (2,592 k-points) on 4 vCPUs (Intel Xeon), summing to 16 min.", "Together these used 14 vCPU-hours.", "These runs were for 6 cuts of its faces together."]}}